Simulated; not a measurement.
{"formula": "Ti5AuGa4", "space_group": "P4/mmm", "property": "Mössbauer parameters", "of": {"nucleus": "197Au"}, "method": {"name": "r²SCAN", "program": "dft", "known_error": "Those of linear gold(I) were 11 to 38% too small, and those of square-planar gold(III) up to 1.9 mm/s off, most of all where the measured one is near zero. These runs use the DFT code's usual PAW data, as the ground state did."}, "notes": ["The hyperfine field rests on the calculated magnetic order, leaves out its orbital and dipolar parts, which can be as large, and isn't given as a value. It has hardly been tested at this nucleus, and may be several times off.", "Spin–orbit coupling is left out, which can move the gradients at and beside Au. In our tests it moved some heavy elements' by next to nothing, and Bi's in Bi₂Se₃ by over half.", "The gradients are those of the magnetic state, whose order, uneven filling of the orbitals or slight distortion can give a site a gradient or an asymmetry that the structure's symmetry forbids.", "The line was fitted to shifts from −1.47 to +2.45 mm/s, so one outside that range may be further off.", "The remaining notes are on the crystal's structure and ground state.", "r²SCAN can give a metal moments that are too large, or that the real one lacks, and can choose the wrong order."], "caution": "The crystal's structure or ground state is in some doubt; see the notes after the results.", "structure": {"cell": {"a": 2.82, "c": 19.763}, "sites": [["Ti", "1a", 0, 0, 0], ["Ti", "2g", 0, 0, 0.1991], ["Ti", "2g", 0, 0, 0.3957], ["Au", "1d", 0.5, 0.5, 0.5], ["Ga", "2h", 0.5, 0.5, 0.0995], ["Ga", "2h", 0.5, 0.5, 0.2979]], "relaxed_in": "r²SCAN", "starting_structure": "a calculated one from the Alexandria database"}, "values": {"sites": {"Au": {"isomer_shift_mm_per_s": null, "quadrupole_splitting_mm_per_s": -1.92, "Vzz_1e21_V_per_m2": -18.1, "asymmetry": 0.04, "Vzz_axis": "along c", "contact_hyperfine_field_T": null}}}, "ground_state": {"method": "r²SCAN", "program": "dft", "energy_above_hull_meV_per_atom": 12, "magnetic_order": "antiferromagnetic"}, "notes_on_the_results": {"notes": ["The parameters are for atoms at rest. Velocities are for the γ ray of 77.3 keV. The splitting has the sign of eQVzz, for the ground level's tabulated quadrupole moment Q of +547 mb (Stone, IAEA, INDC(NDS)-0833, 2021).", "At Au the isomer shift comes out as +4.13 mm/s.", "At Au the calculation gives a contact hyperfine field of size 21.2 T.", "By Löwdin's projections in the DFT code, Au's d orbitals hold 9.57 electrons, and dxy + dx²−y² − (dxz + dyz)/2 − dz² is +0.03, with z along the axis of Vzz. These counts move charge from anions to cations, so they compare only between sites with like neighbours, and to about 0.03 electron. A positive imbalance makes Vzz more positive, but uneven p orbitals, which aren't counted, often outweigh it.", "The isomer shift is against a source in Pt, from the density at the nucleus by a straight line that is fitted to the measured shifts of 12 sites. It misses those by nearly a fifth of their range, so the shift isn't given as a value.", "The remaining notes are on the crystal's structure and ground state.", "In its magnetic order, a distortion shifts atoms by up to 0.01 Å, which is averaged out in the structure that is given."]}, "run_times": {"this_property": ["r²SCAN single point with electric field gradients (40 atoms, 160 k-points, spin-polarised): 12 min on 16 vCPUs (Intel Xeon).", "r²SCAN single point with electric field gradients on a coarser k-mesh as a check (40 atoms, 108 k-points, spin-polarised): 2.9 min on 16 vCPUs (Intel Xeon).", "r²SCAN single point (40 atoms, 200 k-points, spin-polarised): 6.9 min on 16 vCPUs (AMD EPYC).", "Together these used 5.8 vCPU-hours."]}}